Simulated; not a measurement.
{"formula": "Ni7Pt3", "space_group": "Pmm2", "property": "magnetocrystalline anisotropy and orbital moments", "method": {"name": "r²SCAN with spin–orbit coupling, in the projected form, by second variation, summed by tetrahedra", "program": "dft", "known_error": "On 20 ferromagnetic metals in our tests, given their measured structures and orders, it had the measured easy direction for 16 and the anisotropy constant within a factor of two for 10, but another order can reverse its sign. r²SCAN has no unique form for spins that can tilt. On 60 random magnets with small cells, in the DFT code but with smearing, older PAW data and coarser k-meshes, the spin–orbit part in its multicollinear form, which we trust less, differed from the projected form's by a median of 21%, and had the other sign for 6. In the projected form, second variation came within 10% of self-consistent runs for 56 of the 58 of those that had both."}, "notes": ["The anisotropy field is 2K/M, the magnetic hardness is √(K/μ₀M²), and the bound on the energy product is for a coercivity as large as that field.", "With so heavy an element, second variation can be a third off a self-consistent result.", "The anisotropy is for 0 K, and includes the dipolar energy. We haven't tested the orbital moments against measurements.", "An element's sites are numbered as they come in the structure.", "The remaining notes are on the crystal's structure and ground state.", "r²SCAN can give a metal moments that are too large, or that the real one lacks, and can choose the wrong order."], "values": {"anisotropy_constant_MJ_per_m3": 1.01, "anisotropy_energy_meV_per_magnetic_atom": 0.11, "easy_axis": "c", "hard_axis": "b", "direction_is_clear_of_the_k_point_error": true, "anisotropy_field_T": 4.0, "magnetic_hardness_parameter": 1.78, "bound_on_the_energy_product_kJ_per_m3": 80, "spin_magnetisation_T": 0.63, "orbital_moments_μB": {"spins along c": {"Ni1": 0.058, "Ni2": 0.057, "Ni3": 0.034, "Ni4": 0.011, "Ni5": 0.055, "Ni6": 0.057, "Ni7": 0.027, "Pt1": 0.077, "Pt2": 0.103, "Pt3": 0.083}, "spins along a": {"Ni1": 0.044, "Ni2": 0.056, "Ni3": 0.033, "Ni4": -0.003, "Ni5": 0.061, "Ni6": 0.04, "Ni7": 0.018, "Pt1": 0.096, "Pt2": 0.121, "Pt3": 0.096}}}, "structure": {"cell": {"a": 2.631, "b": 3.492, "c": 13.256}, "sites": [["Ni", "1a", 0, 0, 0], ["Ni", "1a", 0, 0, 0.1804], ["Ni", "1a", 0, 0, 0.3628], ["Ni", "1a", 0, 0, 0.5729], ["Ni", "1d", 0.5, 0.5, 0.0915], ["Ni", "1d", 0.5, 0.5, 0.2729], ["Ni", "1d", 0.5, 0.5, 0.9085], ["Pt", "1a", 0, 0, 0.806], ["Pt", "1d", 0.5, 0.5, 0.4666], ["Pt", "1d", 0.5, 0.5, 0.6781]], "relaxed_in": "r²SCAN", "starting_structure": "a calculated one from the Alexandria database"}, "ground_state": {"method": "r²SCAN", "program": "dft", "energy_above_hull_meV_per_atom": 70, "magnetic_order": "ferromagnetic"}, "notes_on_the_results": {"notes": ["Spin–orbit coupling is added to the collinear state by second variation. In r²SCAN the spin moments within atomic spheres are Ni1 0.88, Ni2 0.86, Ni3 0.86, Ni4 0.94, Ni5 0.86, Ni6 0.88, Ni7 0.89, Pt1 0.31, Pt2 0.39, Pt3 0.33 μB. The magnetic atoms are taken to be those of Ni1, Ni2, Ni3, Ni4, Ni5, Ni6 and Ni7.", "The easiest direction is c. Spins along a cost 0.110 meV per magnetic atom more, and along b, the hardest, 0.273. The barrier between the first two is K = 1.01 MJ/m³, to within about 0.12 from the k-points and how they are summed.", "In meV per magnetic atom, the energy along a less that along c is made of +0.137 from spin–orbit coupling in second variation with smearing, −0.026 from removing the smearing and −0.002 from the dipolar fields between the atoms (without a sample's shape). Half the change in each element's spin–orbit energy is Ni +0.063, Pt +0.099. That splits what two elements cause together equally between them, and would add up to the first part if second order were exact.", "Orbital moments are means over a site's atoms, projected on orthogonalised (Löwdin) atomic orbitals, in second variation, and positive where parallel to the atom's spin.", "The dipolar part is summed over the spin density of the run without spin–orbit coupling. It leaves out each atom's field on itself, taking an atom to be all the points that lie nearest to it. With touching spheres as the atoms, it would be −0.001 meV per magnetic atom, in place of −0.002.", "In its projected form, r²SCAN sees the spin density only along the direction that is being tested, so a tilt of the spins away from that direction has no exchange field.", "By the DFT code's own check, second variation's spin–orbit part may be off even in sign, through terms of higher order in the coupling or too coarse a k-mesh.", "The finest k-mesh has 9,720 points. The directions' energies are summed on it by tetrahedra, which have no smearing but converge more slowly with the k-mesh. The density, the spin and orbital moments and the elements' shares have a Gaussian smearing of 0.1 eV. The PAW data and the cutoff, of 627 eV, are the defaults of the DFT code.", "The remaining notes are on the crystal's structure and ground state.", "Another structure of this formula, one from Alexandria in space group C2/m, lies 65 meV per atom below the crystal."]}, "run_times": {"this_property": ["r²SCAN single point (10 atoms, 360 k-points, spin-polarised): 79 s on 8 vCPUs (Intel Xeon).", "NumPy and SciPy, dipolar sum over the spin density: 5 s on 8 vCPUs (Intel Xeon).", "r²SCAN single point with force-theorem magnetic anisotropy, continued from the converged state, 2 runs (10 atoms, 360 k-points, spin-polarised): 7.0 min (2,880-point k-mesh for the non-self-consistent bands) and 24 min (9,720-point k-mesh for the non-self-consistent bands) on 8 vCPUs (Intel Xeon).", "Together these used 4.3 vCPU-hours."]}}